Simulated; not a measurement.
{"formula": "C26H24N6O4", "space_group": "P-1", "property": "Bader charges", "method": {"name": "r²SCAN+rVV10, with Bader's analysis of the density", "program": "our DFT code", "known_error": "In our tests on over 100 crystals, our DFT code's and VASP's mean charges of an element differed by 0.01 e in the median, and by about 0.3 e at most, in perchlorates, where our DFT code's match a calculation with all the electrons."}, "notes": ["Sites are numbered by element in the order of the structure's list, and are given only where an element's atoms differ by 0.05 e or more.", "A Bader charge is not an oxidation state: in a salt it's usually smaller, and in an alloy it also counts how the atoms share the space.", "Our own script averages the atoms' charges, and gives any maximum of the density on a bond between two like atoms of a non-metal or metalloid to those atoms.", "The remaining notes are on the crystal's structure and ground state.", "In a crystal of molecules, the gap in r²SCAN+rVV10 was typically 35 to 45% narrower than by G₀W₀ in our tests."], "values": {"mean_charges_e": {"C": 0.2, "H": 0.19, "O": -1.27, "N": -0.75}, "charges_of_unlike_sites_e": {"C1": -0.04, "C2": 0.38, "C3": -0.04, "C4": 1.74, "C5": -0.04, "C6": -0.03, "C7": -0.03, "C8": 0.0, "C9": -0.01, "C10": -0.02, "C11": -0.01, "C12": 0.27, "C13": 0.38, "H1": 0.06, "H2": 0.07, "H3": 0.09, "H4": 0.08, "H5": 0.53, "H6": 0.05, "H7": 0.52, "H8": 0.09, "H9": 0.08, "H10": 0.05, "H11": 0.08, "H12": 0.53, "N1": -0.51, "N2": -1.24, "N3": -0.5}, "mean_basin_volumes_Å3": {"C": 10.0, "H": 5.4, "O": 16.8, "N": 14.4}}, "structure": {"cell": {"a": 6.292, "b": 6.92, "c": 13.872, "alpha": 86.97, "beta": 99.3, "gamma": 113.12}, "sites": [["C", "2i", 0.1065, 0.309, 0.2943], ["C", "2i", 0.0761, 0.7354, 0.9034], ["C", "2i", 0.1384, 0.249, 0.1288], ["C", "2i", 0.1151, 0.6014, 0.5024], ["C", "2i", 0.1083, 0.6754, 0.7382], ["C", "2i", 0.2292, 0.2719, 0.2277], ["C", "2i", 0.1992, 0.6961, 0.8364], ["C", "2i", 0.2824, 0.2299, 0.7319], ["C", "2i", 0.3029, 0.8245, 0.1987], ["C", "2i", 0.3655, 0.2455, 0.8313], ["C", "2i", 0.3872, 0.8431, 0.2975], ["C", "2i", 0.4075, 0.1863, 0.6684], ["C", "2i", 0.4257, 0.779, 0.1337], ["H", "2i", 0.1793, 0.3294, 0.3712], ["H", "2i", 0.1227, 0.2519, 0.7035], ["H", "2i", 0.143, 0.8454, 0.1703], ["H", "2i", 0.2303, 0.219, 0.0753], ["H", "2i", 0.1913, 0.2246, 0.5462], ["H", "2i", 0.2046, 0.6461, 0.6865], ["H", "2i", 0.2586, 0.014, 0.5387], ["H", "2i", 0.2721, 0.2793, 0.8831], ["H", "2i", 0.2941, 0.8783, 0.349], ["H", "2i", 0.3961, 0.2612, 0.2532], ["H", "2i", 0.3643, 0.683, 0.8632], ["H", "2i", 0.4629, 0.2596, 0.5259], ["O", "2i", 0.0902, 0.7727, 0.4849], ["O", "2i", 0.3041, 0.5782, 0.5233], ["N", "2i", 0.1536, 0.7603, 0.0047], ["N", "2i", 0.3251, 0.1696, 0.5641], ["N", "2i", 0.3516, 0.7548, 0.0321]], "relaxed_in": "r²SCAN+rVV10", "starting_structure": "a measured one from the Crystallography Open Database"}, "ground_state": {"method": "r²SCAN+rVV10", "program": "our DFT code", "energy_above_hull_meV_per_atom": 229, "magnetic_order": "none"}, "notes_on_the_results": {"notes": ["The remaining notes are on the crystal's structure and ground state.", "Its volume ends 6% smaller than in the measured structure from which it began. The calculation leaves out thermal and zero-point expansion."]}, "run_times": {"this_property": ["Our DFT code, r²SCAN+rVV10 single point with Bader charges (60 atoms, 90 k-points): 42 s on 16 vCPUs (Intel Xeon)."]}}